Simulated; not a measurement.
{"formula": "BaAg2", "space_group": "P6/mmm", "property": "electron–phonon coupling and superconductivity", "method": {"name": "Harmonic phonons and their coupling to the electrons by linear response in r²SCAN, without spin–orbit coupling, and then the isotropic Eliashberg equations, with an assumed μ* of 0.13, the conventional value (arXiv:cond-mat/9604124), which we take at the phonons' root mean square energy", "program": "dft", "known_error": "In our tests on 39 superconductors it gave 0.3 to 5.5 times the measured transition temperature, and typically 1.3 times, on 20 its λ was typically 1.5 times the value inferred from experiment, and a few metals that hardly superconduct, or don't, got transitions of up to 12 K."}, "notes": ["The mesh of phonons stands for a supercell 13 Å wide. The electrons' smearing of 0.4 eV, with which the phonons were calculated, can hide a weak charge-density wave. For the sums over the Fermi surface, the phonons and their coupling were interpolated onto a much denser mesh.", "A transition temperature of zero means that none was found down to 0.1 K."], "caution": "Some of these results are doubtful; see the notes after them.", "structure": {"cell": {"a": 4.859, "c": 4.363}, "sites": [["Ba", "1a", 0, 0, 0], ["Ag", "2d", "1/3", "2/3", 0.5]], "relaxed_in": "r²SCAN", "starting_structure": "a measured one from the Crystallography Open Database"}, "values": {"electron_phonon_coupling_lambda": 0.21, "lambda_by_the_element_that_moves": {"Ba": 0.07, "Ag": 0.14}, "three_lowest_branches_share_of_lambda_percent": 56, "most_strongly_coupled_share_of_the_zone_that_gives_half_of_lambda_percent": 39, "superconducting_temperature_K": 0.0, "superconducting_temperature_at_other_mu_star_K": {"0.10": 0, "0.16": 0}, "superconducting_temperature_anisotropic_K": 0.0, "sommerfeld_coefficient_with_phonon_enhancement_mJ_per_K2_per_mol_of_formula_units": 2.9, "states_of_both_spins_at_fermi_level_per_eV_per_atom": 0.34, "plasma_energy_eV": 4.1, "root_mean_square_fermi_speed_1e6_m_per_s": 0.75, "coupling_weighted_logarithmic_mean_phonon_energy_meV": 7.2, "coupling_weighted_root_mean_square_phonon_energy_meV": 8.6, "lambda_times_mean_square_phonon_energy_meV2": 16, "phonon_energy_below_which_half_of_lambda_lies_meV": 7.3, "highest_phonon_energy_meV": 17}, "ground_state": {"method": "r²SCAN", "program": "dft", "energy_above_hull_meV_per_atom": 0, "magnetic_order": "none"}, "notes_on_the_results": {"notes": ["With an eighth of the points on the mesh for the Fermi surface, λ comes out within 1%. The full mesh's density of states is within 3% of the converged one. The phonons' own mesh wasn't refined. The phonons were calculated directly at none of the wavevectors that would double the primitive cell, so an instability there could be missed.", "The remaining notes are on the crystal's structure and ground state.", "The crystal's relaxation moved far from the starting structure.", "Its volume ends 6% larger than in the measured structure from which it began, which is beyond the usual error.", "The crystal's relaxation began in space group Imma with 6 atoms in the primitive cell, and ended within 0.03 Å of the higher symmetry of space group P6/mmm."]}, "run_times": {"this_property": ["r²SCAN single point (3 atoms, 150 k-points): 5 s on 4 vCPUs (AMD EPYC).", "r²SCAN relaxation (3 atoms, 576 k-points, 5 steps): 13 s on 4 vCPUs (AMD EPYC).", "r²SCAN relaxation (3 atoms, 2,940 k-points, 5 steps): 10 s on 16 vCPUs (AMD EPYC).", "r²SCAN DFPT electron–phonon coupling with its ground state, Boltzmann resistivity and Eliashberg equations (3 atoms, 9×9×9 k-mesh, 3×3×3 q-mesh, 22×22×22 fine k- and q-mesh): 2.7 min on 16 vCPUs (AMD EPYC).", "Together these used 48 vCPU-minutes."]}}